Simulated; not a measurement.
{"series": "Responses to fields and strains: Hf0.5Zr0.5O2 with 1 X on cation sites and 1 anion vacancy, in a cell of 32 formula units, as a (001) film at +1% strain", "what_changes": "the element X", "about": "These values are gathered from the members' own records, and the series may have further members that aren't given here. A pair of members is compared in the methods that have both. The methods disagree on it if two put it in opposite orders, each by more than any stated margin, and it's otherwise too close to tell if one is within that margin. Signs are counted likewise. A percentage is null where the mean size is within the margin. Agreement between methods doesn't show that they're right.", "quantities": [{"quantity": "the polar phase's static permittivity normal to the film", "methods_and_checks": ["DFT, for one domain at 0 K, from structures that the learned potential PET-MAD proposed. Each functional has its own relaxations. Against measurements, the static permittivity of stress-free cells in r²SCAN+rVV10 had errors of −31 to +145% (8 values) in HfO2 and its alloys and −11 to +27% (6 values) in ZrO2 and its alloys."], "members": [{"member": "Sr", "r²SCAN+rVV10": 25.6, "r²SCAN": 26.6, "PBEsol": 26.5, "LDA": 24.7}, {"member": "Mg", "r²SCAN+rVV10": 25.2, "r²SCAN": 26.1, "PBEsol": 26.1, "LDA": 24.4}, {"member": "Ca", "r²SCAN+rVV10": 25.5, "r²SCAN": 26.4, "PBEsol": 26.3, "LDA": 24.6}, {"member": "Ba", "r²SCAN+rVV10": 25.8, "r²SCAN": 26.9, "PBEsol": 26.7, "LDA": 24.9}], "agreement": {"margin": 0.2, "all methods": {"on_each_member's_sign": {"agree": 4, "disagree": 0}, "on_each_pair's_order": {"agree": 3, "disagree": 0, "too_close_to_tell": 3}}, "r²SCAN against r²SCAN+rVV10": {"on_each_member's_sign": {"agree": 4, "disagree": 0}, "on_each_pair's_order": {"agree": 4, "disagree": 0, "too_close_to_tell": 2}, "mean_difference": 0.975, "mean_absolute_difference_as_percent_of_the_mean_size": 3.8, "mean_absolute_difference_in_changes_between_members_as_percent_of_their_mean_size": 36.8}, "PBEsol against r²SCAN+rVV10": {"on_each_member's_sign": {"agree": 4, "disagree": 0}, "on_each_pair's_order": {"agree": 3, "disagree": 0, "too_close_to_tell": 3}, "mean_difference": 0.875, "mean_absolute_difference_as_percent_of_the_mean_size": 3.4, "mean_absolute_difference_in_changes_between_members_as_percent_of_their_mean_size": 15.8}, "LDA against r²SCAN+rVV10": {"on_each_member's_sign": {"agree": 4, "disagree": 0}, "on_each_pair's_order": {"agree": 3, "disagree": 0, "too_close_to_tell": 3}, "mean_difference": -0.875, "mean_absolute_difference_as_percent_of_the_mean_size": 3.4, "mean_absolute_difference_in_changes_between_members_as_percent_of_their_mean_size": 15.8}}}, {"quantity": "the polar phase's e33, in C/m²", "methods_and_checks": ["DFT, for one domain at 0 K, from structures that the learned potential PET-MAD proposed. Each functional has its own relaxations. Signs are for an axis along the polarisation, as counted from the fluorite structure. This quantity wasn't checked against measurements in HfO2 or ZrO2."], "members": [{"member": "Sr", "r²SCAN+rVV10": -1.77, "r²SCAN": -1.66, "PBEsol": -1.67, "LDA": -1.84}, {"member": "Mg", "r²SCAN+rVV10": -1.66, "r²SCAN": -1.56, "PBEsol": -1.59, "LDA": -1.73}, {"member": "Ca", "r²SCAN+rVV10": -1.67, "r²SCAN": -1.55, "PBEsol": -1.58, "LDA": -1.73}, {"member": "Ba", "r²SCAN+rVV10": -1.8, "r²SCAN": -1.71, "PBEsol": -1.71, "LDA": -1.88}], "agreement": {"margin": 0.015, "all methods": {"on_each_member's_sign": {"agree": 4, "disagree": 0}, "on_each_pair's_order": {"agree": 5, "disagree": 0, "too_close_to_tell": 1}}, "r²SCAN against r²SCAN+rVV10": {"on_each_member's_sign": {"agree": 4, "disagree": 0}, "on_each_pair's_order": {"agree": 5, "disagree": 0, "too_close_to_tell": 1}, "mean_difference": 0.105, "mean_absolute_difference_as_percent_of_the_mean_size": 6.1, "mean_absolute_difference_in_changes_between_members_as_percent_of_their_mean_size": 19.2}, "PBEsol against r²SCAN+rVV10": {"on_each_member's_sign": {"agree": 4, "disagree": 0}, "on_each_pair's_order": {"agree": 5, "disagree": 0, "too_close_to_tell": 1}, "mean_difference": 0.0875, "mean_absolute_difference_as_percent_of_the_mean_size": 5.1, "mean_absolute_difference_in_changes_between_members_as_percent_of_their_mean_size": 17.3}, "LDA against r²SCAN+rVV10": {"on_each_member's_sign": {"agree": 4, "disagree": 0}, "on_each_pair's_order": {"agree": 5, "disagree": 0, "too_close_to_tell": 1}, "mean_difference": -0.07, "mean_absolute_difference_as_percent_of_the_mean_size": 4.1, "mean_absolute_difference_in_changes_between_members_as_percent_of_their_mean_size": 11.5}}}, {"quantity": "the polar phase's d33 with its plane clamped, in pm/V", "methods_and_checks": ["DFT, for one domain at 0 K, from structures that the learned potential PET-MAD proposed. Each functional has its own relaxations. Signs are for an axis along the polarisation, as counted from the fluorite structure. This quantity wasn't checked against measurements in HfO2 or ZrO2."], "members": [{"member": "Sr", "r²SCAN+rVV10": -4.97, "r²SCAN": -4.62, "PBEsol": -4.87, "LDA": -5.19}, {"member": "Mg", "r²SCAN+rVV10": -4.47, "r²SCAN": -4.2, "PBEsol": -4.47, "LDA": -4.71}, {"member": "Ca", "r²SCAN+rVV10": -4.55, "r²SCAN": -4.2, "PBEsol": -4.48, "LDA": -4.75}, {"member": "Ba", "r²SCAN+rVV10": -5.14, "r²SCAN": -4.86, "PBEsol": -5.09, "LDA": -5.43}], "agreement": {"margin": 0.05, "all methods": {"on_each_member's_sign": {"agree": 4, "disagree": 0}, "on_each_pair's_order": {"agree": 5, "disagree": 0, "too_close_to_tell": 1}}, "r²SCAN against r²SCAN+rVV10": {"on_each_member's_sign": {"agree": 4, "disagree": 0}, "on_each_pair's_order": {"agree": 5, "disagree": 0, "too_close_to_tell": 1}, "mean_difference": 0.312, "mean_absolute_difference_as_percent_of_the_mean_size": 6.5, "mean_absolute_difference_in_changes_between_members_as_percent_of_their_mean_size": 12.8}, "PBEsol against r²SCAN+rVV10": {"on_each_member's_sign": {"agree": 4, "disagree": 0}, "on_each_pair's_order": {"agree": 5, "disagree": 0, "too_close_to_tell": 1}, "mean_difference": 0.055, "mean_absolute_difference_as_percent_of_the_mean_size": 1.2, "mean_absolute_difference_in_changes_between_members_as_percent_of_their_mean_size": 13.2}, "LDA against r²SCAN+rVV10": {"on_each_member's_sign": {"agree": 4, "disagree": 0}, "on_each_pair's_order": {"agree": 5, "disagree": 0, "too_close_to_tell": 1}, "mean_difference": -0.238, "mean_absolute_difference_as_percent_of_the_mean_size": 5.0, "mean_absolute_difference_in_changes_between_members_as_percent_of_their_mean_size": 11.9}}}, {"quantity": "the tetragonal phase's static permittivity normal to the film, with its fourfold axis in the film's plane", "methods_and_checks": ["DFT, for one domain at 0 K, from structures that the learned potential PET-MAD proposed. Each functional has its own relaxations. Against measurements, the static permittivity of stress-free cells in r²SCAN+rVV10 had errors of −31 to +145% (8 values) in HfO2 and its alloys and −11 to +27% (6 values) in ZrO2 and its alloys."], "members": [{"member": "Sr", "note": "In every method the tetragonal cell has distorted with the cell's own period, and only 26 to 33% of the Hf and Zr that could have eight bonds keep them. That can halve its permittivity.", "r²SCAN+rVV10": 51.1, "LDA": 42.1}, {"member": "Mg", "note": "In every method the tetragonal cell has distorted with the cell's own period, and only 48 to 55% of the Hf and Zr that could have eight bonds keep them. That can halve its permittivity.", "r²SCAN+rVV10": 52.1, "r²SCAN": 51.7, "PBEsol": 51.6, "LDA": 47.7}, {"member": "Ba", "note": "In every method the tetragonal cell has distorted with the cell's own period, and only 29 to 44% of the Hf and Zr that could have eight bonds keep them. That can halve its permittivity.", "r²SCAN": 43.3, "PBEsol": 56.8, "LDA": 38.0}]}, {"quantity": "the monoclinic phase's static permittivity normal to the film, with its long axis (when stress-free) along the film's normal and its twofold axis in the film's plane", "methods_and_checks": ["DFT, for one domain at 0 K, from structures that the learned potential PET-MAD proposed. Each functional has its own relaxations. Against measurements, the static permittivity of stress-free cells in r²SCAN+rVV10 had errors of −31 to +145% (8 values) in HfO2 and its alloys and −11 to +27% (6 values) in ZrO2 and its alloys."], "members": [{"member": "Sr", "r²SCAN+rVV10": 16.1, "r²SCAN": 16.7, "PBEsol": 16.9, "LDA": 15.8}, {"member": "Mg", "r²SCAN+rVV10": 15.7, "r²SCAN": 16.3, "PBEsol": 16.5, "LDA": 15.5}, {"member": "Ca", "r²SCAN+rVV10": 15.8, "r²SCAN": 16.4, "PBEsol": 16.6, "LDA": 15.5}, {"member": "Ba", "r²SCAN+rVV10": 16.4, "r²SCAN": 17.1, "PBEsol": 17.2, "LDA": 16.1}], "agreement": {"margin": 0.2, "all methods": {"on_each_member's_sign": {"agree": 4, "disagree": 0}, "on_each_pair's_order": {"agree": 5, "disagree": 0, "too_close_to_tell": 1}}, "r²SCAN against r²SCAN+rVV10": {"on_each_member's_sign": {"agree": 4, "disagree": 0}, "on_each_pair's_order": {"agree": 5, "disagree": 0, "too_close_to_tell": 1}, "mean_difference": 0.625, "mean_absolute_difference_as_percent_of_the_mean_size": 3.9, "mean_absolute_difference_in_changes_between_members_as_percent_of_their_mean_size": 12.5}, "PBEsol against r²SCAN+rVV10": {"on_each_member's_sign": {"agree": 4, "disagree": 0}, "on_each_pair's_order": {"agree": 5, "disagree": 0, "too_close_to_tell": 1}, "mean_difference": 0.8, "mean_absolute_difference_as_percent_of_the_mean_size": 5.0, "mean_absolute_difference_in_changes_between_members_as_percent_of_their_mean_size": 0.0}, "LDA against r²SCAN+rVV10": {"on_each_member's_sign": {"agree": 4, "disagree": 0}, "on_each_pair's_order": {"agree": 5, "disagree": 0, "too_close_to_tell": 1}, "mean_difference": -0.275, "mean_absolute_difference_as_percent_of_the_mean_size": 1.7, "mean_absolute_difference_in_changes_between_members_as_percent_of_their_mean_size": 12.5}}}]}